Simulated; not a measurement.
{"series": "OH replaced by F, on Si(100)-(2×1), with one OH and one H on each dimer, and every OH on the same side of the row", "what_changes": "the coverage", "about": "These values are gathered from the members' own records, and the series may have further members that aren't given here. A pair of members is compared in the methods that have both. The methods disagree on it if two put it in opposite orders, each by more than any stated margin, and it's otherwise too close to tell if one is within that margin. Signs are counted likewise. A percentage is null where the mean size is within the margin. Agreement between methods doesn't show that they're right.", "quantities": [{"quantity": "the mean energy of OH(surface) + HF(g) → F(surface) + H₂O(g), in eV", "methods_and_checks": ["r²SCAN+rVV10, on the lowest structures that a search on learned potentials and DFT's relaxations found. A mean or a change counts from the starting surface. RPBE, rev-vdW-DF2 and HSE06 are single points on the r²SCAN+rVV10 structures and lattice, and of those only rev-vdW-DF2 has dispersion. The cell keeps the untreated lattice, so a modified layer can be strained. Energies have no zero-point, thermal or spin–orbit terms, and none is a barrier. Against measurements, r²SCAN+rVV10 overbound atoms on metals by a mean 12% of their bonds (28% for halogens), where RPBE erred by 5%, and its shifts of levels were off by 38%. Both missed our marks. No binding energy was checked on a semiconductor."], "members": [{"member": "0.8 per nm², or 1/8 for each (1×1) cell of the unreconstructed face", "note": "The added atoms lie on the surface, and break none of its back bonds.", "r²SCAN+rVV10": -0.35, "RPBE": -0.39, "rev-vdW-DF2": -0.33, "HSE06": -0.35}, {"member": "1.7 per nm², or 1/4 for each (1×1) cell of the unreconstructed face", "note": "The added atoms lie on the surface, and break none of its back bonds.", "r²SCAN+rVV10": -0.36, "RPBE": -0.4, "rev-vdW-DF2": -0.34, "HSE06": -0.37}, {"member": "2.5 per nm², or 3/8 for each (1×1) cell of the unreconstructed face", "note": "The added atoms lie on the surface, and break none of its back bonds.", "r²SCAN+rVV10": -0.36, "RPBE": -0.39, "rev-vdW-DF2": -0.33, "HSE06": -0.36}, {"member": "3.4 per nm², or 1/2 for each (1×1) cell of the unreconstructed face", "note": "The added atoms lie on the surface, and break none of its back bonds.", "r²SCAN+rVV10": -0.36, "RPBE": -0.4, "rev-vdW-DF2": -0.34, "HSE06": -0.37}], "agreement": {"margin": 0.03, "all methods": {"on_each_member's_sign": {"agree": 4, "disagree": 0}, "on_each_pair's_order": {"agree": 0, "disagree": 0, "too_close_to_tell": 6}}, "RPBE against r²SCAN+rVV10": {"on_each_member's_sign": {"agree": 4, "disagree": 0}, "on_each_pair's_order": {"agree": 0, "disagree": 0, "too_close_to_tell": 6}, "mean_difference": -0.0375, "mean_absolute_difference_as_percent_of_the_mean_size": 10.5, "mean_absolute_difference_in_changes_between_members_as_percent_of_their_mean_size": null}, "rev-vdW-DF2 against r²SCAN+rVV10": {"on_each_member's_sign": {"agree": 4, "disagree": 0}, "on_each_pair's_order": {"agree": 0, "disagree": 0, "too_close_to_tell": 6}, "mean_difference": 0.0225, "mean_absolute_difference_as_percent_of_the_mean_size": 6.3, "mean_absolute_difference_in_changes_between_members_as_percent_of_their_mean_size": null}, "HSE06 against r²SCAN+rVV10": {"on_each_member's_sign": {"agree": 4, "disagree": 0}, "on_each_pair's_order": {"agree": 0, "disagree": 0, "too_close_to_tell": 6}, "mean_difference": -0.005, "mean_absolute_difference_as_percent_of_the_mean_size": 1.4, "mean_absolute_difference_in_changes_between_members_as_percent_of_their_mean_size": null}}}, {"quantity": "the rise of the vacuum level over the slab's inside, in eV", "methods_and_checks": ["r²SCAN+rVV10, on the lowest structures that a search on learned potentials and DFT's relaxations found. A mean or a change counts from the starting surface. RPBE, rev-vdW-DF2 and HSE06 are single points on the r²SCAN+rVV10 structures and lattice, and of those only rev-vdW-DF2 has dispersion. The cell keeps the untreated lattice, so a modified layer can be strained. Energies have no zero-point, thermal or spin–orbit terms, and none is a barrier. Against measurements, r²SCAN+rVV10 overbound atoms on metals by a mean 12% of their bonds (28% for halogens), where RPBE erred by 5%, and its shifts of levels were off by 38%. Both missed our marks. No binding energy was checked on a semiconductor."], "members": [{"member": "0.8 per nm², or 1/8 for each (1×1) cell of the unreconstructed face", "r²SCAN+rVV10": 0.24, "RPBE": 0.24, "rev-vdW-DF2": 0.23, "HSE06": 0.25}, {"member": "1.7 per nm², or 1/4 for each (1×1) cell of the unreconstructed face", "r²SCAN+rVV10": 0.49, "RPBE": 0.47, "rev-vdW-DF2": 0.47, "HSE06": 0.49}, {"member": "2.5 per nm², or 3/8 for each (1×1) cell of the unreconstructed face", "r²SCAN+rVV10": 0.75, "RPBE": 0.72, "rev-vdW-DF2": 0.72, "HSE06": 0.76}, {"member": "3.4 per nm², or 1/2 for each (1×1) cell of the unreconstructed face", "r²SCAN+rVV10": 1.05, "RPBE": 1.02, "rev-vdW-DF2": 1.01, "HSE06": 1.06}], "agreement": {"margin": 0.03, "all methods": {"on_each_member's_sign": {"agree": 4, "disagree": 0}, "on_each_pair's_order": {"agree": 6, "disagree": 0}}, "RPBE against r²SCAN+rVV10": {"on_each_member's_sign": {"agree": 4, "disagree": 0}, "on_each_pair's_order": {"agree": 6, "disagree": 0}, "mean_difference": -0.02, "mean_absolute_difference_as_percent_of_the_mean_size": 3.2, "mean_absolute_difference_in_changes_between_members_as_percent_of_their_mean_size": 3.7}, "rev-vdW-DF2 against r²SCAN+rVV10": {"on_each_member's_sign": {"agree": 4, "disagree": 0}, "on_each_pair's_order": {"agree": 6, "disagree": 0}, "mean_difference": -0.025, "mean_absolute_difference_as_percent_of_the_mean_size": 4.0, "mean_absolute_difference_in_changes_between_members_as_percent_of_their_mean_size": 3.7}, "HSE06 against r²SCAN+rVV10": {"on_each_member's_sign": {"agree": 4, "disagree": 0}, "on_each_pair's_order": {"agree": 6, "disagree": 0}, "mean_difference": 0.0075, "mean_absolute_difference_as_percent_of_the_mean_size": 1.2, "mean_absolute_difference_in_changes_between_members_as_percent_of_their_mean_size": 1.1}}}, {"quantity": "the energy to take off SiF(g), in eV", "methods_and_checks": ["r²SCAN+rVV10. Each value is one local removal from the lowest structure that a search found, with ligands from within 5 Å. What stays behind was only relaxed, so a value is an upper bound, and can jump by several eV between members with the atom that was within reach and how well its hole heals. All the methods share those structures, so their agreement doesn't make such a jump a trend in etching. None has been checked against a measurement. RPBE, rev-vdW-DF2 and HSE06 are single points on the r²SCAN+rVV10 structures and lattice, and of those only rev-vdW-DF2 has dispersion. The cell keeps the untreated lattice, so a modified layer can be strained. Energies have no zero-point, thermal or spin–orbit terms, and none is a barrier."], "members": [{"member": "0.8 per nm², or 1/8 for each (1×1) cell of the unreconstructed face", "note": "Bonds cut: 3 Si–Si. It had 1 of its 1 ligand already. For this product no atom was tried with its neighbours' ligands, which could cost less. With the rest in its lowest known form it would be 6.13 eV in r²SCAN+rVV10.", "r²SCAN+rVV10": 6.25, "RPBE": 5.31, "rev-vdW-DF2": 5.76, "HSE06": 6.15}, {"member": "1.7 per nm², or 1/4 for each (1×1) cell of the unreconstructed face", "note": "Bonds cut: 3 Si–Si. It had 1 of its 1 ligand already. For this product no atom was tried with its neighbours' ligands, which could cost less.", "r²SCAN+rVV10": 6.22, "RPBE": 5.25, "rev-vdW-DF2": 5.69, "HSE06": 6.11}, {"member": "2.5 per nm², or 3/8 for each (1×1) cell of the unreconstructed face", "note": "Bonds cut: 3 Si–Si. It had 1 of its 1 ligand already. For this product no atom was tried with its neighbours' ligands, which could cost less.", "r²SCAN+rVV10": 6.16, "RPBE": 5.25, "rev-vdW-DF2": 5.64, "HSE06": 6.09}, {"member": "3.4 per nm², or 1/2 for each (1×1) cell of the unreconstructed face", "note": "Bonds cut: 3 Si–Si. It had 1 of its 1 ligand already. For this product no atom was tried with its neighbours' ligands, which could cost less.", "r²SCAN+rVV10": 6.25, "RPBE": 5.31, "rev-vdW-DF2": 5.75, "HSE06": 6.15}], "agreement": {"margin": 0.03, "all methods": {"on_each_member's_sign": {"agree": 4, "disagree": 0}, "on_each_pair's_order": {"agree": 2, "disagree": 0, "too_close_to_tell": 4}}, "RPBE against r²SCAN+rVV10": {"on_each_member's_sign": {"agree": 4, "disagree": 0}, "on_each_pair's_order": {"agree": 2, "disagree": 0, "too_close_to_tell": 4}, "mean_difference": -0.94, "mean_absolute_difference_as_percent_of_the_mean_size": 15.1, "mean_absolute_difference_in_changes_between_members_as_percent_of_their_mean_size": 60.0}, "rev-vdW-DF2 against r²SCAN+rVV10": {"on_each_member's_sign": {"agree": 4, "disagree": 0}, "on_each_pair's_order": {"agree": 3, "disagree": 0, "too_close_to_tell": 3}, "mean_difference": -0.51, "mean_absolute_difference_as_percent_of_the_mean_size": 8.2, "mean_absolute_difference_in_changes_between_members_as_percent_of_their_mean_size": 46.7}, "HSE06 against r²SCAN+rVV10": {"on_each_member's_sign": {"agree": 4, "disagree": 0}, "on_each_pair's_order": {"agree": 2, "disagree": 0, "too_close_to_tell": 4}, "mean_difference": -0.095, "mean_absolute_difference_as_percent_of_the_mean_size": 1.5, "mean_absolute_difference_in_changes_between_members_as_percent_of_their_mean_size": 40.0}}}, {"quantity": "the energy to take off SiF₂(g), in eV", "methods_and_checks": ["r²SCAN+rVV10. Each value is one local removal from the lowest structure that a search found, with ligands from within 5 Å. What stays behind was only relaxed, so a value is an upper bound, and can jump by several eV between members with the atom that was within reach and how well its hole heals. All the methods share those structures, so their agreement doesn't make such a jump a trend in etching. None has been checked against a measurement. RPBE, rev-vdW-DF2 and HSE06 are single points on the r²SCAN+rVV10 structures and lattice, and of those only rev-vdW-DF2 has dispersion. The cell keeps the untreated lattice, so a modified layer can be strained. Energies have no zero-point, thermal or spin–orbit terms, and none is a barrier."], "members": [{"member": "1.7 per nm², or 1/4 for each (1×1) cell of the unreconstructed face", "note": "Bonds cut: 3 Si–Si, 1 Si–O and 2 Si–F. It had none of its 2 ligands, and took 2 from other atoms.", "r²SCAN+rVV10": 5.15, "RPBE": 4.04, "rev-vdW-DF2": 4.48, "HSE06": 4.94}, {"member": "2.5 per nm², or 3/8 for each (1×1) cell of the unreconstructed face", "note": "Bonds cut: 3 Si–Si and 1 Si–F. It had 1 of its 2 ligands, and took 1 from other atoms.", "r²SCAN+rVV10": 5.21, "RPBE": 4.09, "rev-vdW-DF2": 4.47, "HSE06": 5.09}, {"member": "3.4 per nm², or 1/2 for each (1×1) cell of the unreconstructed face", "note": "Bonds cut: 3 Si–Si, 1 Si–H and 2 Si–F. It had none of its 2 ligands, and took 2 from other atoms.", "r²SCAN+rVV10": 5.36, "RPBE": 4.3, "rev-vdW-DF2": 4.63, "HSE06": 5.12}], "agreement": {"margin": 0.03, "all methods": {"on_each_member's_sign": {"agree": 3, "disagree": 0}, "on_each_pair's_order": {"agree": 1, "disagree": 0, "too_close_to_tell": 2}}, "RPBE against r²SCAN+rVV10": {"on_each_member's_sign": {"agree": 3, "disagree": 0}, "on_each_pair's_order": {"agree": 3, "disagree": 0}, "mean_difference": -1.1, "mean_absolute_difference_as_percent_of_the_mean_size": 20.9, "mean_absolute_difference_in_changes_between_members_as_percent_of_their_mean_size": 28.6}, "rev-vdW-DF2 against r²SCAN+rVV10": {"on_each_member's_sign": {"agree": 3, "disagree": 0}, "on_each_pair's_order": {"agree": 2, "disagree": 0, "too_close_to_tell": 1}, "mean_difference": -0.713, "mean_absolute_difference_as_percent_of_the_mean_size": 13.6, "mean_absolute_difference_in_changes_between_members_as_percent_of_their_mean_size": 33.3}, "HSE06 against r²SCAN+rVV10": {"on_each_member's_sign": {"agree": 3, "disagree": 0}, "on_each_pair's_order": {"agree": 2, "disagree": 0, "too_close_to_tell": 1}, "mean_difference": -0.19, "mean_absolute_difference_as_percent_of_the_mean_size": 3.6, "mean_absolute_difference_in_changes_between_members_as_percent_of_their_mean_size": 57.1}}}]}